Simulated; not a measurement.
{"formula": "Mg3Rh2Sn2", "space_group": "R-3m", "property": "orbital make-up of the electronic states", "method": {"name": "r²SCAN, with Löwdin's projections of the states", "program": "our DFT code", "known_error": "In our tests on 61 crystals, our DFT code and VASP agreed within 0.05 eV on a centre and 1 point on a share nine times in ten, but another choice of orbitals often changes a share by 10 to 60% of itself, and typically moves a centre by 0.1 eV, or by 0.3 for an early metal's d and 0.7 for a metal's p."}, "notes": ["Our DFT code projects the states on free atoms' orbitals, made orthogonal by Löwdin's method, and our own script averages over energy, so counts and shares are approximate.", "A shell's centre is the mean energy of the middle 80% of its filled states, over all its element's atoms, and its marks are the means around their 10% and 90% points. Its count includes its share of the bonds, so a formally empty shell has one too.", "Energies are from the Fermi level, and states are counted down to −12 eV, or −17 for Sn 5s and Sn 5p. A shell may have gaps between its marks, so its centre is a mean and needn't be a level. Weight in a distant band can pull a mark far out, and the centre too.", "Densities of states are of both spins, and are converged to about 5%, except beside narrow peaks and in dips. Those at the Fermi level are averaged over about 0.1 eV, so beside a steep edge they take in its tail.", "The rest of the states lies in shells that aren't named, such as most elements' outer s, or in no orbital, as between the atoms. Most metals' empty p shells aren't projected on, so their neighbours' counts and shares take in part of that weight.", "These states are calculated without spin–orbit coupling, which would split Sn 5p."], "structure": {"cell": {"a": 4.574, "c": 21.425}, "sites": [["Mg", "3a", 0, 0, 0], ["Mg", "6c", 0, 0, 0.1367], ["Rh", "6c", 0, 0, 0.264], ["Sn", "6c", 0, 0, 0.4005]], "relaxed_in": "r²SCAN", "starting_structure": "a calculated one from the Alexandria database"}, "values": {"filled_shells": {"Rh 4d": {"electrons_per_atom": 8.7, "centre_eV": -2.41, "lower_mark_eV": -4.1, "upper_mark_eV": -1.1}, "Sn 5s": {"electrons_per_atom": 1.5, "centre_eV": -8.03, "lower_mark_eV": -9.4, "upper_mark_eV": -3.5}, "Sn 5p": {"electrons_per_atom": 3.3, "centre_eV": -3.27, "lower_mark_eV": -5.4, "upper_mark_eV": -0.5}}, "states_at_the_fermi_level_per_eV_per_atom": 0.32, "mean_states_per_eV_per_atom_in_ranges_from_the_fermi_level": {"−1.5 to 0 eV": 0.47, "−0.3 to 0 eV": 0.43, "0 to 0.3 eV": 0.26, "0 to 1.5 eV": 0.26}, "shares_at_the_fermi_level_percent": {"Sn 5p": 44, "Rh 4d": 35, "Sn 5s": 4, "the rest": 18}, "states_at_the_fermi_level_per_eV_per_atom_of_its_element": {"Rh 4d": 0.39, "Sn 5s": 0.044, "Sn 5p": 0.49}}, "ground_state": {"method": "r²SCAN", "program": "our DFT code", "energy_above_hull_meV_per_atom": 6, "magnetic_order": "none"}, "notes_on_the_results": {"notes": ["Within 1.5 eV of the Fermi level the density of states, per eV and atom and averaged over about 0.1 eV, is highest (0.62) at the lower end of that range. Within 1.5 eV of the Fermi level it is lowest (0.20) at +0.40 eV."]}, "run_times": {"this_property": ["Our DFT code, r²SCAN single point with density of states (7 atoms, 9×9×9 k-mesh, 17×17×17 k-mesh for the density of states): 23 s on 16 vCPUs (AMD EPYC)."]}}